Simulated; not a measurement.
{"formula": "LuV2O6", "space_group": "P-1", "property": "surface energy and band edges", "of": {"face": "(1 0 0)", "termination": "O, with O at 0.15 Å and V at 1.69 Å beneath it as cut"}, "method": {"name": "r²SCAN+U (U = 1 eV on V) on a slab, with HSE06 for the band edges that are marked so", "program": "dft", "known_error": "Magnets with a gap are untested, and on ten faces of other crystals ionisation energies were on average 0.8 eV too low in r²SCAN and 0.4 eV off in HSE06, and up to 1.7 and 1.1 too low. No slab in those tests had a U."}, "notes": ["The slab was started in the crystal's magnetic order, and no other was tried at the face.", "The moments are sizes, for each element's outermost atoms, however deep those lie. Each is within a sphere whose radius is about 0.4 of its atom's shortest bond, so a change in that bond at the face changes the value by that alone.", "The cut isn't flat, but goes round some atoms.", "The slab is bare and stoichiometric. A learned potential (PET-OMat) chose its cut and starting positions, from which r²SCAN+U relaxed it, with its middle held. A reconstruction may have been missed.", "The remaining notes are on the crystal's structure and ground state.", "r²SCAN+U can choose the wrong magnetic order, or give one to a crystal that really has none.", "A U can give moments to a compound with one d electron that really has none, as it does the metal SrVO₃, and VO₂, whose ions really pair.", "With a U, an order of the d orbitals can distort a crystal far more than it really does."], "caution": "Some of these results are doubtful; see the notes after them.", "values": {"surface_energy_J_per_m2": 0.81, "ionisation_energy_eV": 6.66, "electron_affinity_eV": 5.41, "ionisation_energy_hse06_eV": 7.66, "electron_affinity_hse06_eV": 5.06, "gap_at_face_eV": 1.25, "tensile_surface_stress_averaged_over_directions_N_per_m": -0.1, "outer_atoms_move_out_from_slab_middle_A": {"O": -1.12}, "moment_within_spheres_of_topmost_atoms_μB": {"V": 0.72}, "their_moment_within_spheres_in_the_crystal_μB": {"V": 0.7}}, "structure": {"cell": {"a": 5.083, "b": 6.584, "c": 7.247, "alpha": 74.67, "beta": 69.52, "gamma": 69.78}, "sites": [["Lu", "2i", 0.0266, 0.0337, 0.2197], ["V", "2i", 0.2476, 0.3572, 0.3547], ["V", "2i", 0.2823, 0.3794, 0.8333], ["O", "2i", 0.1415, 0.3836, 0.1238], ["O", "2i", 0.1774, 0.4487, 0.5865], ["O", "2i", 0.188, 0.1199, 0.8971], ["O", "2i", 0.1988, 0.1053, 0.4491], ["O", "2i", 0.3478, 0.7061, 0.2243], ["O", "2i", 0.381, 0.6923, 0.7439]], "relaxed_in": "r²SCAN+U (U = 1 eV on V)", "starting_structure": "a calculated one from the Alexandria database", "slab": {"atoms": 180, "thickness_A": 22.9, "surface_cell": {"a": 8.4, "b": 11.0, "gamma": 84.3}}}, "ground_state": {"method": "r²SCAN+U", "program": "dft", "energy_above_hull_meV_per_atom": 65, "magnetic_order": "antiferromagnetic", "kind_of_order_is_decided_in_this_method": false}, "notes_on_the_results": {"notes": ["Relaxing moves O atoms by up to 2.1 Å, so the values are of a face that has rearranged, and may no longer end as it was cut.", "In HSE06 the crystal and the slab may have their open shells in different states, so its band edges are less sure.", "The cut breaks 8.7 Lu–O (2.21 Å) and 8.7 V–O (2.17 to 2.40 Å) bonds per nm², for the two new faces together.", "In the slab's middle, the orbitals that have a U started from the crystal's own filling. Near its faces they went on from a thinner slab's, which had started from that too. The free atoms were slightly shaken. Some or all of the outer V ions ended in another filling than the crystal's. The outer ions' other fillings weren't searched, and one may lie lower.", "The remaining notes are on the crystal's structure and ground state.", "The crystal's relaxation began in space group C2/m with 9 atoms in the primitive cell, and didn't keep that symmetry.", "Against the structure on which the magnetic orders were first compared, the lowest one's relaxation strains the crystal by up to 1.5% and shifts atoms by up to 0.30 Å."]}, "run_times": {"this_property": ["The learned potential PET-OMat, first guess at the structure, which DFT may not use (36 atoms): 12 s on 4 vCPUs (AMD EPYC).", "The learned potential PET-OMat, screening and relaxations of candidate slabs, 6 runs: from 11 s (at most 96 atoms) to 13 min (at most 200 atoms, 9 faces) on 16 vCPUs (AMD EPYC), summing to 27 min.", "r²SCAN+U relaxation in a fixed cell, 12 runs (spin-polarised): from 86 s (36 atoms, 36 k-points, 7 steps) to 8.9 min (180 atoms, 4 k-points, cell with vacuum, 8 steps) on 16 vCPUs, summing to 48 min.", "r²SCAN+U single point, 16 runs (spin-polarised): from 25 s (36 atoms, 36 k-points) to 5.2 min (180 atoms, 6 k-points, cell with vacuum) on 16 vCPUs (AMD EPYC), summing to 25 min.", "r²SCAN+U single point with band energies, 5 runs (spin-polarised): from 20 s (36 atoms, 20 k-points, bands at 1 k-point) to 14 min (180 atoms, 6 k-points, bands at 17 k-points, cell with vacuum) on 16 vCPUs (AMD EPYC), summing to 32 min.", "HSE06 single point with band energies (36 atoms, 20 k-points, bands at 4 k-points, spin-polarised): 1.8 min on 32 vCPUs (AMD EPYC).", "HSE06 single point, unfinished, 2 runs (72 atoms, spin-polarised, cell with vacuum): 10 h (6 k-points) and 10 h (3 k-points) on 16 vCPUs (AMD EPYC).", "HSE06 single point, 2 runs (spin-polarised, cell with vacuum): 54 min (72 atoms, 3 k-points) and 3.5 h (108 atoms, 4 k-points) on 32 vCPUs.", "Together these used 496 vCPU-hours.", "These runs were for 5 cuts of its faces together."]}}